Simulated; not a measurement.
{"formula": "FeB", "space_group": "Pnma", "property": "relaxed structure and ground state", "method": {"name": "PBE0", "program": "dft", "in_general": "The crystal is relaxed with density functional theory in a plane-wave PAW code, using PBE0, a hybrid functional with a quarter of exact exchange, with spin. DFT starts from a learned potential's guess (PET-MAD or PET-OMat) where that lies near the starting structure, and from the starting structure too where the guess goes far. A few collinear magnetic orders are tried wherever a moment survives, and the relaxation keeps the starting symmetry unless such an order lowers it. All this is at 0 K, for perfectly ordered crystals, without zero-point energy, spin–orbit coupling, a Hubbard U or long-range dispersion forces. Here r²SCAN relaxes each crystal first and searches its magnetic orders. PBE0 then relaxes it again on a coarser k-mesh, and its energy is corrected to the usual mesh by the change that r²SCAN shows between the two. In HSE06, where we tested it, that leaves an error of about 2 meV per atom in an insulator, and up to 20 in a metal. Where both functionals give a crystal no moments and a gap of over 0.15 eV, and r²SCAN shows that the coarser mesh displaces its structure, that is corrected in the same way.", "caveats": ["In a magnetic alloy or element, PBE0 has several states of the d orbitals, and one of lower symmetry may lie below this one. In our tests in HSE06 one did in four of eight such metals, by 0.04 to 0.21 eV per atom. Opposed spins can themselves lower the symmetry and reach such a state, so the difference between the two orders may be off by as much."]}, "notes": ["In a magnetic alloy or element, PBE0 has several states of the d orbitals, and one of lower symmetry may lie below this one. In our tests in HSE06 one did in four of eight such metals, by 0.04 to 0.21 eV per atom. Opposed spins can themselves lower the symmetry and reach such a state, so the difference between the two orders may be off by as much.", "PBE0 began from r²SCAN's result, and ran on a coarser k-mesh. Its energy is corrected to the usual mesh by the change that r²SCAN shows between the two, which in a metal leaves it uncertain by 5 to 20 meV per atom."], "values": {"volume_Å3_per_atom": 8.83, "density_g_per_cm3": 6.27, "formation_energy_eV_per_atom": -0.161, "band_gap_eV": 0.0, "magnetic_order": "ferromagnetic", "net_spin_moment_μB_per_formula_unit": 2.88, "largest_atomic_spin_moment_μB": 2.99}, "structure": {"cell": {"a": 5.64, "b": 2.963, "c": 4.226}, "sites": [["Fe", "4c", 0.169, 0.25, 0.1138], ["B", "4c", 0.0291, 0.25, 0.5922]], "relaxed_in": "PBE0", "starting_structure": "a measured one from the Crystallography Open Database", "before_relaxation": {"space_group": "Pnma", "cell": {"a": 5.502, "b": 2.948, "c": 4.06}, "sites": [["Fe", "4c", 0.1771, 0.25, 0.1199], ["B", "4c", 0.0363, 0.25, 0.6141]]}}, "measured": ["Measured at 300 K: a = 5.502 Å, b = 2.948 Å and c = 4.060 Å (Bocarsly et al., Chemistry of Materials, 2019; COD 4003012). The relaxed volume is 7.2% larger. In the measured cell, the relaxed fractional coordinates put every atom within 0.10 Å of its measured place."], "notes_on_the_results": {"notes": ["Relaxed FeB: space group Pnma, 8 atoms in the primitive cell, 8.83 Å³ per atom, 6.27 g/cm³", "Neighbours: Fe has 7 B at 2.17 to 2.34 Å and 6 Fe (2 at 2.60 and 4 at 2.74 Å). B has 2 B at 1.71 Å (121° apart) and 7 Fe at 2.17 to 2.34 Å.", "Formation energy: −0.161 eV per atom, from ferromagnetic bcc Fe (space group Im-3m) and α-rhombohedral B (space group R-3m).", "Magnetism: ferromagnetic, with a net moment of 2.88 μB per formula unit (μ₀M = 1.904 T). The moments within atomic spheres, whose radii are about 0.4 of each atom's shortest bond and so grow with it, are Fe 2.99 μB. r²SCAN searched the magnetic orders from 21 collinear starts, and its best with opposed spins was then relaxed in PBE0 too. In PBE0 that lies 57 meV per Fe above parallel spins, give or take 40 on these k-meshes. In r²SCAN itself, the best order with opposed spins lies 10.5 meV per Fe below parallel spins.", "r²SCAN had relaxed the crystal to 8.13 Å³ per atom.", "Band gap (PBE0): none, so it is a metal."]}, "run_times": {"this_calculation": ["r²SCAN single point, 18 runs (8 atoms): from 4 s (144 k-points, spin-polarised) to 10 s (490 k-points, spin-polarised, light settings) on 4 vCPUs (AMD EPYC), summing to 2.2 min.", "r²SCAN single point, 18 runs (spin-polarised): from 4 s (16 atoms, 288 k-points, light settings) to 27 s (8 atoms, 1,296 k-points) on 16 vCPUs, summing to 3.2 min.", "r²SCAN relaxation, 4 runs (spin-polarised): from 5 s (8 atoms, 630 k-points, 8 steps) to 33 s (8 atoms, 1,296 k-points, 5 steps) on 16 vCPUs, summing to 67 s.", "PBE0 single point, 6 runs (spin-polarised): from 3.9 min (8 atoms, 288 k-points) to 25 min (16 atoms, 144 k-points) on 16 vCPUs, summing to 66 min.", "PBE0 relaxation, 2 runs (spin-polarised): 13 min (8 atoms, 288 k-points, 10 steps) and 60 min (16 atoms, 144 k-points, 9 steps) on 16 vCPUs (Intel Xeon).", "Together these used 38 vCPU-hours."]}}